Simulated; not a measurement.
{"formula": "Hf5Fe4Ru", "space_group": "P4/mmm", "property": "magnetic moments under pressure", "method": {"name": "r²SCAN, from cells of slightly less and more volume with the shape and atoms relaxed, at 0 K", "program": "dft", "known_error": "In our tests of r²SCAN on three strongly magnetic metals, the net moment's fall with pressure was within 12% of the measured one in two of them, but three times too small in YFe₂, and in 29 crystals whose d ln m/d ln V was 1 or more, another meta-GGA found no magnetic order in half, and typically differed by a factor of two in the rest."}, "notes": ["The values leave out spin–orbit coupling.", "The remaining notes are on the crystal's structure and ground state.", "r²SCAN puts the magnetic metals Cr, Fe and Co too low in energy beside many of their compounds, so one that has been made can seem unstable, most of all where that element is among its competing phases.", "r²SCAN can give a metal moments that are too large, or that the real one lacks, and can choose the wrong order."], "structure": {"cell": {"a": 3.169, "c": 15.673}, "sites": [["Hf", "1a", 0, 0, 0], ["Hf", "2g", 0, 0, 0.1977], ["Hf", "2g", 0, 0, 0.3954], ["Fe", "2h", 0.5, 0.5, 0.0992], ["Fe", "2h", 0.5, 0.5, 0.2975], ["Ru", "1d", 0.5, 0.5, 0.5]], "relaxed_in": "r²SCAN", "starting_structure": "a calculated one from the Alexandria database"}, "values": {"log_moment_slope_with_log_volume": 4.17, "hydrostatic_bulk_modulus_GPa": 165}, "ground_state": {"method": "r²SCAN", "program": "dft", "energy_above_hull_meV_per_atom": 52, "magnetic_order": "antiferromagnetic"}, "notes_on_the_results": {"notes": ["With 2% less and more volume (steps of 0.02 in ln V), and the shape and atoms relaxed, in the same magnetic order, the pressure changes by +3.45 and −3.15 GPa, which is a bulk modulus of 165 GPa. Each 1% of volume changes a by 0.34% and c by 0.32%.", "The integral of the spin density's size, which is 0.57 μB per atom, changes by −8.21% when squeezed and by +8.48% when stretched, so d ln m/d ln V is 4.17."]}, "run_times": {"this_property": ["r²SCAN relaxation in a fixed cell, 5 runs (10 atoms, 576 k-points, spin-polarised): from 51 s (1 step) to 99 s (2 steps) on 16 vCPUs (Intel Xeon), summing to 6.6 min."]}}